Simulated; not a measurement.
{"formula": "CsLuNb6Cl18", "space_group": "P-31c", "property": "Bader charges", "method": {"name": "r²SCAN, with Bader's analysis of the density", "program": "our DFT code", "known_error": "In our tests on over 100 crystals, our DFT code's and VASP's mean charges of an element differed by 0.01 e in the median, and by about 0.3 e at most, in perchlorates, where our DFT code's match a calculation with all the electrons."}, "notes": ["Sites are numbered by element in the order of the structure's list, and are given only where an element's atoms differ by 0.05 e or more.", "A Bader charge is not an oxidation state: in a salt it's usually smaller, and in an alloy it also counts how the atoms share the space.", "Our own script averages the atoms' charges, and gives any maximum of the density on a bond between two like atoms of a non-metal or metalloid to those atoms."], "values": {"mean_charges_e": {"Cs": 0.92, "Lu": 2.16, "Nb": 1.39, "Cl": -0.64}, "charges_of_unlike_sites_e": {"Cl1": -0.6, "Cl2": -0.72, "Cl3": -0.59}, "mean_basin_volumes_Å3": {"Cs": 41.2, "Lu": 13.6, "Nb": 13.8, "Cl": 27.9}}, "structure": {"cell": {"a": 9.301, "c": 17.317}, "sites": [["Cs", "2c", "1/3", "2/3", 0.25], ["Lu", "2d", "2/3", "1/3", 0.25], ["Nb", "12i", 0.0424, 0.198, 0.9316], ["Cl", "12i", 0.0492, 0.2354, 0.1609], ["Cl", "12i", 0.0922, 0.4515, 0.8372], ["Cl", "12i", 0.1373, 0.4181, 0.4988]], "relaxed_in": "r²SCAN", "starting_structure": "a measured one from the Crystallography Open Database"}, "ground_state": {"method": "r²SCAN", "program": "our DFT code", "energy_above_hull_meV_per_atom": 0, "magnetic_order": "none"}, "notes_on_the_results": {"notes": ["The remaining notes are on the crystal's structure and ground state.", "At its size, the gap in r²SCAN is typically 20 to 40% too narrow, by our tests, and can be under half the real one."]}, "run_times": {"this_property": ["Our DFT code, r²SCAN single point with Bader charges (52 atoms, 48 k-points): 54 s on 16 vCPUs (Intel Xeon)."]}}